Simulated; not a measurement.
{"material": "amorphous Lu₀.₉Si₀.₁O₁.₅₅ on Ge", "family": "amorphous insulators on silicon, germanium and other cubic channels", "design": {"channel": "Ge", "host": "Lu", "guest": "Si", "share": 0.1, "nitrogen": 0}, "what": "one periodic stack of amorphous Lu₀.₉Si₀.₁O₁.₅₅ and Ge(001), with two interfaces", "formula": "Lu44Ge88O92Si5", "method": "A stack is periodic, with two abrupt interfaces on Ge(001), and has no native oxide, interlayer, hydrogen or fixed charge. The insulator has just enough extra anions to take the electrons of the faces' cut bonds. The insulator was melted and quenched between the faces by the learned potential PET-MAD, with every mass set to 25 u, under restraints that keep the channel whole, its back bonds free of anions, the anions apart and the film unpolarised. Then r²SCAN relaxed it for up to about eight steps at one k-point, with the channel's inner planes held, and lined up the two sides by the potentials at their atoms. The insulator's edges are medians over 6 cells of the glass alone, which PET-MAD quenched and r²SCAN relaxed. They are from PBE0 with 1/ε∞ of exact exchange, in one snapshot of PET-MAD's zero-point and 300 K vibrations. The channel's edges are HSE06's at r²SCAN's lattice, with the valence edge raised as spin–orbit coupling raises r²SCAN's. The code is our DFT code, but for the channel's lattice and spin–orbit shift and the glass's ε∞, which are VASP's.", "check_against_measurements": {"summary": "This method failed its check, against internal photoemission from one group on 12 channels and photoemission from seven groups on silicon. Between channels, a change in the insulator's conduction edge over the channel's valence edge was 0.68 eV off (root mean square), where 0.5 was allowed and predicting no change gives 0.70. A change of insulator was 0.69 eV off for electrons, against 0.64, and 0.87 for holes, against 0.92. Without silica, both were about twice as far off as predicting no change. Against internal photoemission, the conduction edges of insulators other than silica lay 0.5 eV too low on silicon, on average, and 0.5 eV too high on germanium. Barriers for holes were 0.7 eV too high on average, and Al₂O₃'s and HfO₂'s on silicon 0.9 to 2.3 eV too high. Nine of the alloy channels weren't compared, SiGe among them. The channel's gap, which the barrier for electrons subtracts, is unchecked, as are the density, the permittivity and the bonds.", "properties": {}}, "caveats": ["The potential feels no long-range field, and it sets where the ions near the interface end up, and so the interface's dipole. Melting eight pairs again in r²SCAN moved their mean barriers by up to 0.7 eV, and the standard errors leave that out.", "A stack has a gap if r²SCAN gives it over 0.3 eV at its one k-point. The others are averaged in, and the mean is unsound if they are the majority.", "By our own rule, a cell is partly crystallised if its cations' strongest Bragg peak is over half a perfect crystal's. Glassy ones have 0.15 to 0.4 of it, and some lie between.", "The hybrid's gaps of these glasses can miss those of real films by about 2 eV either way. Silica's is 9.9 eV against a measured 8.9 (Afanas'ev and Stesmans, 2000)."], "this_stack": {"electron_barrier_ev": 2.786, "hole_barrier_ev": 2.475, "r2scan_gap_at_one_k_point_ev": 0.814}, "mean_of_all_stacks": {"electron_barrier_ev": 2.788, "hole_barrier_ev": 2.473, "percent_with_a_gap": 80.0}, "partly_crystallised": false, "strongest_bragg_peak_of_the_cations": 0.223, "mean_atom_of_the_channel_faces": {"bonds_to_insulator_anions": 2.062, "bonds_to_insulator_cations": 0.0, "bonds_along_the_face": 0.0, "share_with_under_four_bonds": 0.0}, "largest_force_left_ev_angstrom": 0.123, "quench_ps": 14.1, "structure_from_learned_potential": {"lattice_angstrom": [[11.361, 0.0, 0.0], [0.0, 11.361, 0.0], [0.0, 0.0, 31.093]], "sites_fractional": [["Ge", 0.0078, 0.0103, 0.4671], ["Ge", 0.2267, 0.22, 0.4565], ["Ge", 0.0213, 0.5219, 0.4621], ["Ge", 0.246, 0.7308, 0.456], ["Ge", 0.5162, 0.0283, 0.4575], ["Ge", 0.7304, 0.251, 0.4593], ["Ge", 0.5209, 0.5018, 0.4563], ["Ge", 0.7329, 0.7134, 0.4501], ["Ge", 0.1209, 0.3725, 0.4155], ["Ge", 0.3698, 0.121, 0.4096], ["Ge", 0.1212, 0.8749, 0.4163], ["Ge", 0.3807, 0.6172, 0.4117], ["Ge", 0.6196, 0.3655, 0.4077], ["Ge", 0.8733, 0.1259, 0.4182], ["Ge", 0.6239, 0.8756, 0.4146], ["Ge", 0.8807, 0.6125, 0.408], ["Ge", 0.9955, 0.2493, 0.3685], ["Ge", 0.2454, 0.9933, 0.3664], ["Ge", 0.001, 0.7512, 0.3667], ["Ge", 0.2488, 0.4951, 0.3674], ["Ge", 0.4928, 0.2457, 0.364], ["Ge", 0.7526, 0.0001, 0.3688], ["Ge", 0.4997, 0.7514, 0.3669], ["Ge", 0.7479, 0.4928, 0.3644], ["Ge", 0.125, 0.125, 0.3197], ["Ge", 0.375, 0.375, 0.3197], ["Ge", 0.125, 0.625, 0.3197], ["Ge", 0.375, 0.875, 0.3197], ["Ge", 0.625, 0.125, 0.3197], ["Ge", 0.875, 0.375, 0.3197], ["Ge", 0.625, 0.625, 0.3197], ["Ge", 0.875, 0.875, 0.3197], ["Ge", 0.0, 0.0, 0.274], ["Ge", 0.25, 0.25, 0.274], ["Ge", 0.0, 0.5, 0.274], ["Ge", 0.25, 0.75, 0.274], ["Ge", 0.5, 0.0, 0.274], ["Ge", 0.75, 0.25, 0.274], ["Ge", 0.5, 0.5, 0.274], ["Ge", 0.75, 0.75, 0.274], ["Ge", 0.125, 0.375, 0.2284], ["Ge", 0.375, 0.125, 0.2284], ["Ge", 0.125, 0.875, 0.2284], ["Ge", 0.375, 0.625, 0.2284], ["Ge", 0.625, 0.375, 0.2284], ["Ge", 0.875, 0.125, 0.2284], ["Ge", 0.625, 0.875, 0.2284], ["Ge", 0.875, 0.625, 0.2284], ["Ge", 0.0, 0.25, 0.1827], ["Ge", 0.25, 0.0, 0.1827], ["Ge", 0.0, 0.75, 0.1827], ["Ge", 0.25, 0.5, 0.1827], ["Ge", 0.5, 0.25, 0.1827], ["Ge", 0.75, 0.0, 0.1827], ["Ge", 0.5, 0.75, 0.1827], ["Ge", 0.75, 0.5, 0.1827], ["Ge", 0.125, 0.125, 0.137], ["Ge", 0.375, 0.375, 0.137], ["Ge", 0.125, 0.625, 0.137], ["Ge", 0.375, 0.875, 0.137], ["Ge", 0.625, 0.125, 0.137], ["Ge", 0.875, 0.375, 0.137], ["Ge", 0.625, 0.625, 0.137], ["Ge", 0.875, 0.875, 0.137], ["Ge", 0.9964, 0.0076, 0.089], ["Ge", 0.2492, 0.2516, 0.093], ["Ge", 0.991, 0.5084, 0.0897], ["Ge", 0.2494, 0.7538, 0.09], ["Ge", 0.5025, 0.001, 0.0916], ["Ge", 0.7549, 0.2475, 0.088], ["Ge", 0.5016, 0.5018, 0.0912], ["Ge", 0.7496, 0.75, 0.0895], ["Ge", 0.1321, 0.3913, 0.0501], ["Ge", 0.3608, 0.111, 0.0492], ["Ge", 0.1183, 0.8771, 0.0452], ["Ge", 0.3958, 0.6478, 0.0462], ["Ge", 0.6167, 0.3664, 0.0459], ["Ge", 0.8947, 0.145, 0.0364], ["Ge", 0.6426, 0.8942, 0.0452], ["Ge", 0.8599, 0.6223, 0.0395], ["Ge", 0.0653, 0.2576, 0.9939], ["Ge", 0.2376, 0.0004, 0.9959], ["Ge", 0.9753, 0.7731, 0.9989], ["Ge", 0.2785, 0.5055, 0.0082], ["Ge", 0.4653, 0.2519, 0.0051], ["Ge", 0.7766, 0.0015, 0.9938], ["Ge", 0.498, 0.8023, 0.9978], ["Ge", 0.7218, 0.4906, 0.9961], ["Lu", 0.8153, 0.8413, 0.5507], ["O", 0.77, 0.1407, 0.5627], ["O", 0.0192, 0.3368, 0.816], ["O", 0.0783, 0.0418, 0.6249], ["O", 0.1781, 0.1423, 0.7918], ["O", 0.4501, 0.2037, 0.9501], ["O", 0.0531, 0.4012, 0.6492], ["O", 0.1079, 0.3445, 0.948], ["Lu", 0.4297, 0.3719, 0.8312], ["O", 0.5278, 0.9825, 0.8825], ["Lu", 0.3426, 0.5802, 0.7337], ["Si", 0.8143, 0.3423, 0.9226], ["O", 0.5443, 0.2661, 0.7343], ["Si", 0.07, 0.4971, 0.6873], ["O", 0.772, 0.3589, 0.4954], ["Lu", 0.8995, 0.7452, 0.8264], ["O", 0.6077, 0.3901, 0.8159], ["O", 0.2395, 0.9508, 0.5637], ["O", 0.9804, 0.5029, 0.5171], ["O", 0.9327, 0.8476, 0.7732], ["O", 0.2755, 0.5552, 0.9542], ["O", 0.0246, 0.8497, 0.6795], ["Lu", 0.9087, 0.7396, 0.6391], ["Lu", 0.583, 0.1049, 0.5509], ["O", 0.8724, 0.9211, 0.8838], ["Lu", 0.5944, 0.7124, 0.7003], ["O", 0.3228, 0.7326, 0.8901], ["Si", 0.4053, 0.8599, 0.6685], ["O", 0.3626, 0.3734, 0.9941], ["O", 0.5749, 0.6212, 0.8665], ["Lu", 0.0454, 0.9048, 0.9075], ["O", 0.5239, 0.9045, 0.6943], ["Lu", 0.3951, 0.8589, 0.5558], ["O", 0.4077, 0.4303, 0.8939], ["O", 0.7186, 0.7574, 0.6513], ["O", 0.2986, 0.256, 0.503], ["O", 0.9699, 0.6026, 0.6891], ["O", 0.6397, 0.5978, 0.4732], ["O", 0.9027, 0.1848, 0.6378], ["O", 0.4102, 0.427, 0.5898], ["Lu", 0.7844, 0.5307, 0.5299], ["O", 0.8835, 0.89, 0.9751], ["O", 0.2871, 0.9997, 0.85], ["O", 0.8237, 0.383, 0.9731], ["O", 0.126, 0.1104, 0.4833], ["O", 0.6989, 0.0328, 0.9457], ["O", 0.3045, 0.7513, 0.5078], ["O", 0.1309, 0.6323, 0.4767], ["Lu", 0.6573, 0.9307, 0.6331], ["O", 0.4583, 0.9914, 0.5081], ["Lu", 0.5934, 0.7125, 0.8041], ["Lu", 0.5807, 0.4388, 0.7076], ["O", 0.0435, 0.7371, 0.9493], ["O", 0.7095, 0.145, 0.8523], ["O", 0.4705, 0.441, 0.505], ["Lu", 0.5817, 0.1672, 0.8991], ["O", 0.2907, 0.216, 0.6711], ["O", 0.4413, 0.8308, 0.8081], ["Lu", 0.4701, 0.5978, 0.9202], ["O", 0.7266, 0.5558, 0.6994], ["Lu", 0.0269, 0.4116, 0.5789], ["Lu", 0.8814, 0.0947, 0.8576], ["Lu", 0.0658, 0.7538, 0.7395], ["O", 0.752, 0.0069, 0.6997], ["O", 0.5354, 0.7864, 0.9409], ["Si", 0.5172, 0.4231, 0.5547], ["Lu", 0.7476, 0.2689, 0.6119], ["Lu", 0.7681, 0.9394, 0.7663], ["O", 0.5796, 0.2962, 0.5651], ["O", 0.3069, 0.4136, 0.7793], ["O", 0.2075, 0.9569, 0.9408], ["O", 0.4646, 0.8671, 0.6206], ["O", 0.1784, 0.1512, 0.9828], ["Lu", 0.3522, 0.2774, 0.7323], ["Lu", 0.1087, 0.2158, 0.65], ["Lu", 0.1639, 0.642, 0.9079], ["Lu", 0.1584, 0.6708, 0.5506], ["O", 0.1381, 0.501, 0.8668], ["O", 0.872, 0.4467, 0.8923], ["Lu", 0.6862, 0.2304, 0.791], ["O", 0.5951, 0.1231, 0.6388], ["O", 0.3842, 0.9059, 0.9839], ["Lu", 0.376, 0.9024, 0.912], ["Lu", 0.463, 0.0218, 0.8123], ["O", 0.8567, 0.9315, 0.6136], ["Lu", 0.7033, 0.4899, 0.859], ["O", 0.3896, 0.087, 0.7476], ["O", 0.2213, 0.2329, 0.8712], ["O", 0.3937, 0.4268, 0.6927], ["O", 0.6253, 0.5539, 0.9592], ["O", 0.0557, 0.13, 0.7102], ["O", 0.8138, 0.6677, 0.5822], ["Lu", 0.3365, 0.5681, 0.6306], ["Lu", 0.8496, 0.5259, 0.7496], ["O", 0.8107, 0.3419, 0.7555], ["Lu", 0.2152, 0.0314, 0.7317], ["O", 0.7186, 0.8368, 0.8333], ["O", 0.2253, 0.6515, 0.7796], ["O", 0.4695, 0.1971, 0.8423], ["O", 0.8968, 0.229, 0.9104], ["Lu", 0.9437, 0.0904, 0.5762], ["O", 0.6262, 0.37, 0.6477], ["O", 0.9924, 0.6193, 0.7834], ["O", 0.8133, 0.7241, 0.498], ["O", 0.6131, 0.5268, 0.5628], ["O", 0.773, 0.5983, 0.8101], ["O", 0.8353, 0.4286, 0.5899], ["Lu", 0.4552, 0.2657, 0.6279], ["Lu", 0.2977, 0.3132, 0.9288], ["Lu", 0.0411, 0.346, 0.8818], ["O", 0.4064, 0.1409, 0.5813], ["O", 0.2888, 0.7287, 0.5965], ["O", 0.174, 0.5197, 0.5852], ["O", 0.2867, 0.9366, 0.6736], ["O", 0.5246, 0.5877, 0.6514], ["O", 0.5207, 0.5927, 0.7519], ["O", 0.0902, 0.2339, 0.5761], ["Lu", 0.2593, 0.8008, 0.8195], ["O", 0.037, 0.7672, 0.588], ["Lu", 0.1271, 0.4898, 0.7979], ["O", 0.8647, 0.1131, 0.7889], ["Lu", 0.6824, 0.8849, 0.898], ["Si", 0.192, 0.1117, 0.843], ["Lu", 0.1633, 0.879, 0.6215], ["Lu", 0.9271, 0.0192, 0.6736], ["Lu", 0.6931, 0.5583, 0.6259], ["O", 0.0529, 0.4226, 0.7326], ["O", 0.1954, 0.5668, 0.6851], ["O", 0.3808, 0.7296, 0.6889], ["Lu", 0.9757, 0.2434, 0.7609], ["O", 0.678, 0.3341, 0.9086], ["O", 0.6186, 0.0553, 0.7748], ["O", 0.9458, 0.9705, 0.5179], ["O", 0.1826, 0.8815, 0.7653], ["Lu", 0.5657, 0.0849, 0.7101], ["O", 0.6455, 0.9177, 0.5633], ["O", 0.0846, 0.7739, 0.8612], ["O", 0.6884, 0.7805, 0.7513], ["O", 0.6218, 0.1386, 0.4801], ["Lu", 0.2452, 0.1349, 0.5508], ["O", 0.0697, 0.0629, 0.8648]]}, "structure_after_r2scan": {"lattice_angstrom": [[11.361, 0.0, 0.0], [0.0, 11.361, 0.0], [0.0, 0.0, 31.093]], "sites_fractional": [["Ge", 0.0092, 0.0116, 0.4656], ["Ge", 0.2289, 0.2212, 0.4556], ["Ge", 0.021, 0.5243, 0.4609], ["Ge", 0.246, 0.7306, 0.4556], ["Ge", 0.514, 0.0278, 0.4555], ["Ge", 0.7285, 0.2505, 0.4577], ["Ge", 0.5207, 0.5032, 0.4553], ["Ge", 0.7321, 0.7148, 0.4492], ["Ge", 0.1216, 0.3735, 0.4155], ["Ge", 0.3691, 0.1223, 0.4084], ["Ge", 0.1218, 0.8743, 0.4164], ["Ge", 0.3796, 0.6178, 0.4114], ["Ge", 0.6187, 0.3664, 0.4071], ["Ge", 0.8739, 0.1267, 0.4178], ["Ge", 0.6235, 0.8764, 0.4138], ["Ge", 0.879, 0.6145, 0.4077], ["Ge", 0.9964, 0.2499, 0.3679], ["Ge", 0.245, 0.9931, 0.3657], ["Ge", 0.0016, 0.751, 0.3661], ["Ge", 0.2488, 0.4953, 0.3667], ["Ge", 0.4931, 0.2462, 0.363], ["Ge", 0.753, 0.0007, 0.3679], ["Ge", 0.4995, 0.751, 0.3662], ["Ge", 0.7478, 0.493, 0.3639], ["Ge", 0.125, 0.125, 0.3197], ["Ge", 0.375, 0.375, 0.3197], ["Ge", 0.125, 0.625, 0.3197], ["Ge", 0.375, 0.875, 0.3197], ["Ge", 0.625, 0.125, 0.3197], ["Ge", 0.875, 0.375, 0.3197], ["Ge", 0.625, 0.625, 0.3197], ["Ge", 0.875, 0.875, 0.3197], ["Ge", 0.0, 0.0, 0.274], ["Ge", 0.25, 0.25, 0.274], ["Ge", 0.0, 0.5, 0.274], ["Ge", 0.25, 0.75, 0.274], ["Ge", 0.5, 0.0, 0.274], ["Ge", 0.75, 0.25, 0.274], ["Ge", 0.5, 0.5, 0.274], ["Ge", 0.75, 0.75, 0.274], ["Ge", 0.125, 0.375, 0.2284], ["Ge", 0.375, 0.125, 0.2284], ["Ge", 0.125, 0.875, 0.2284], ["Ge", 0.375, 0.625, 0.2284], ["Ge", 0.625, 0.375, 0.2284], ["Ge", 0.875, 0.125, 0.2284], ["Ge", 0.625, 0.875, 0.2284], ["Ge", 0.875, 0.625, 0.2284], ["Ge", 0.0, 0.25, 0.1827], ["Ge", 0.25, 0.0, 0.1827], ["Ge", 0.0, 0.75, 0.1827], ["Ge", 0.25, 0.5, 0.1827], ["Ge", 0.5, 0.25, 0.1827], ["Ge", 0.75, 0.0, 0.1827], ["Ge", 0.5, 0.75, 0.1827], ["Ge", 0.75, 0.5, 0.1827], ["Ge", 0.125, 0.125, 0.137], ["Ge", 0.375, 0.375, 0.137], ["Ge", 0.125, 0.625, 0.137], ["Ge", 0.375, 0.875, 0.137], ["Ge", 0.625, 0.125, 0.137], ["Ge", 0.875, 0.375, 0.137], ["Ge", 0.625, 0.625, 0.137], ["Ge", 0.875, 0.875, 0.137], ["Ge", 0.9947, 0.0068, 0.0892], ["Ge", 0.2493, 0.2521, 0.0929], ["Ge", 0.9899, 0.5076, 0.0901], ["Ge", 0.2496, 0.7524, 0.0914], ["Ge", 0.5023, 0.0017, 0.0919], ["Ge", 0.7536, 0.2491, 0.0874], ["Ge", 0.5023, 0.5007, 0.0907], ["Ge", 0.7497, 0.7479, 0.0897], ["Ge", 0.1286, 0.3891, 0.0499], ["Ge", 0.3595, 0.1102, 0.049], ["Ge", 0.1184, 0.8738, 0.0471], ["Ge", 0.3921, 0.6456, 0.0462], ["Ge", 0.6162, 0.3672, 0.0432], ["Ge", 0.8899, 0.1414, 0.0353], ["Ge", 0.6426, 0.8922, 0.0457], ["Ge", 0.857, 0.6178, 0.0387], ["Ge", 0.0639, 0.2547, 0.9942], ["Ge", 0.2324, 0.9961, 0.998], ["Ge", 0.9787, 0.7667, 0.0014], ["Ge", 0.2763, 0.5013, 0.0088], ["Ge", 0.462, 0.2499, 0.0044], ["Ge", 0.778, 0.9917, 0.992], ["Ge", 0.4914, 0.8055, 0.0014], ["Ge", 0.7276, 0.4828, 0.9915], ["Lu", 0.8095, 0.8405, 0.5507], ["O", 0.7675, 0.1352, 0.5619], ["O", 0.0216, 0.3281, 0.8156], ["O", 0.0771, 0.0408, 0.6247], ["O", 0.1772, 0.1292, 0.7948], ["O", 0.4458, 0.2066, 0.9492], ["O", 0.0502, 0.4021, 0.6489], ["O", 0.1083, 0.3391, 0.9484], ["Lu", 0.4306, 0.3619, 0.8304], ["O", 0.5239, 0.9689, 0.8828], ["Lu", 0.3401, 0.5774, 0.7344], ["Si", 0.8153, 0.3222, 0.9242], ["O", 0.54, 0.2673, 0.7379], ["Si", 0.0684, 0.4961, 0.6879], ["O", 0.7667, 0.3591, 0.4938], ["Lu", 0.8971, 0.7456, 0.8284], ["O", 0.609, 0.3933, 0.823], ["O", 0.2391, 0.9483, 0.5634], ["O", 0.9782, 0.4977, 0.5149], ["O", 0.9332, 0.85, 0.7759], ["O", 0.2748, 0.5423, 0.9536], ["O", 0.0211, 0.8495, 0.6805], ["Lu", 0.9085, 0.7379, 0.6396], ["Lu", 0.5811, 0.1029, 0.5484], ["O", 0.8666, 0.8956, 0.884], ["Lu", 0.5939, 0.7087, 0.6995], ["O", 0.3221, 0.7251, 0.8918], ["Si", 0.4042, 0.858, 0.6705], ["O", 0.3589, 0.3697, 0.995], ["O", 0.5893, 0.6564, 0.8729], ["Lu", 0.0377, 0.8939, 0.9112], ["O", 0.5228, 0.9022, 0.6968], ["Lu", 0.3978, 0.8587, 0.5567], ["O", 0.4149, 0.4373, 0.8912], ["O", 0.7176, 0.7563, 0.6506], ["O", 0.301, 0.2528, 0.5023], ["O", 0.9682, 0.6016, 0.6907], ["O", 0.6391, 0.5993, 0.4717], ["O", 0.8998, 0.183, 0.6372], ["O", 0.4104, 0.4246, 0.5885], ["Lu", 0.7841, 0.5305, 0.5287], ["O", 0.8959, 0.8885, 0.9762], ["O", 0.2844, 0.9893, 0.8528], ["O", 0.8332, 0.3719, 0.974], ["O", 0.1277, 0.1106, 0.4813], ["O", 0.6972, 0.0115, 0.9441], ["O", 0.3062, 0.7516, 0.5068], ["O", 0.1277, 0.6358, 0.4761], ["Lu", 0.6547, 0.9312, 0.6331], ["O", 0.4572, 0.9892, 0.5058], ["Lu", 0.5955, 0.7067, 0.8036], ["Lu", 0.579, 0.434, 0.7064], ["O", 0.0459, 0.725, 0.9521], ["O", 0.7118, 0.1492, 0.8545], ["O", 0.4694, 0.4407, 0.5035], ["Lu", 0.5807, 0.1514, 0.9004], ["O", 0.2896, 0.2163, 0.6689], ["O", 0.4398, 0.8234, 0.8072], ["Lu", 0.4665, 0.6046, 0.9198], ["O", 0.7252, 0.5502, 0.6981], ["Lu", 0.0265, 0.4107, 0.5783], ["Lu", 0.8743, 0.0737, 0.8569], ["Lu", 0.0605, 0.7518, 0.7406], ["O", 0.7486, 0.0033, 0.6988], ["O", 0.5252, 0.7794, 0.9458], ["Si", 0.5168, 0.4207, 0.5531], ["Lu", 0.7456, 0.2666, 0.6106], ["Lu", 0.7648, 0.9327, 0.7649], ["O", 0.5794, 0.2935, 0.5628], ["O", 0.3049, 0.4093, 0.7794], ["O", 0.201, 0.9487, 0.9433], ["O", 0.4621, 0.8701, 0.6225], ["O", 0.1699, 0.1428, 0.9857], ["Lu", 0.3479, 0.2768, 0.7312], ["Lu", 0.1067, 0.2157, 0.6502], ["Lu", 0.1602, 0.6323, 0.9075], ["Lu", 0.1601, 0.672, 0.5508], ["O", 0.1404, 0.4848, 0.8689], ["O", 0.8681, 0.426, 0.8923], ["Lu", 0.6835, 0.2313, 0.7938], ["O", 0.5911, 0.1221, 0.6398], ["O", 0.3821, 0.9116, 0.986], ["Lu", 0.3687, 0.8982, 0.9135], ["Lu", 0.4607, 0.0148, 0.8115], ["O", 0.8553, 0.9302, 0.6126], ["Lu", 0.6973, 0.4937, 0.8694], ["O", 0.3862, 0.0853, 0.7476], ["O", 0.2211, 0.2224, 0.8739], ["O", 0.392, 0.4264, 0.6922], ["O", 0.6493, 0.5444, 0.9481], ["O", 0.0539, 0.13, 0.7105], ["O", 0.8134, 0.667, 0.5809], ["Lu", 0.3385, 0.5654, 0.6306], ["Lu", 0.8369, 0.5314, 0.7528], ["O", 0.8057, 0.3452, 0.7572], ["Lu", 0.2103, 0.0274, 0.734], ["O", 0.712, 0.8468, 0.8291], ["O", 0.2226, 0.6446, 0.7813], ["O", 0.4713, 0.1881, 0.8431], ["O", 0.8988, 0.2095, 0.9123], ["Lu", 0.9425, 0.0879, 0.5756], ["O", 0.6222, 0.366, 0.6461], ["O", 0.9876, 0.6168, 0.7847], ["O", 0.8117, 0.7245, 0.4972], ["O", 0.6133, 0.5237, 0.5612], ["O", 0.7696, 0.5962, 0.8174], ["O", 0.8338, 0.4261, 0.5883], ["Lu", 0.4524, 0.2612, 0.6264], ["Lu", 0.2986, 0.326, 0.9272], ["Lu", 0.0395, 0.3284, 0.8816], ["O", 0.4061, 0.137, 0.5792], ["O", 0.292, 0.7273, 0.5958], ["O", 0.1738, 0.5185, 0.5837], ["O", 0.2836, 0.9319, 0.6757], ["O", 0.525, 0.5862, 0.6498], ["O", 0.5206, 0.5878, 0.7521], ["O", 0.0885, 0.2324, 0.5756], ["Lu", 0.2584, 0.7939, 0.8203], ["O", 0.0393, 0.7645, 0.5899], ["Lu", 0.1241, 0.4841, 0.7986], ["O", 0.8597, 0.1096, 0.789], ["Lu", 0.6688, 0.8557, 0.8954], ["Si", 0.189, 0.101, 0.8458], ["Lu", 0.1639, 0.8787, 0.6223], ["Lu", 0.9243, 0.0186, 0.6734], ["Lu", 0.6929, 0.5562, 0.6247], ["O", 0.0566, 0.4182, 0.7327], ["O", 0.1941, 0.5656, 0.6849], ["O", 0.3819, 0.7253, 0.6892], ["Lu", 0.9679, 0.2429, 0.7607], ["O", 0.6765, 0.3139, 0.9158], ["O", 0.6176, 0.0532, 0.7755], ["O", 0.9456, 0.9707, 0.5158], ["O", 0.1831, 0.8743, 0.7661], ["Lu", 0.5636, 0.0851, 0.711], ["O", 0.638, 0.9145, 0.563], ["O", 0.0828, 0.7657, 0.8635], ["O", 0.7019, 0.7612, 0.7506], ["O", 0.6203, 0.1374, 0.4775], ["Lu", 0.243, 0.1316, 0.5499], ["O", 0.0647, 0.0537, 0.8674]]}, "definitions": "The barrier for holes is the channel's valence edge less the insulator's, and that for electrons is the insulator's conduction edge less the channel's. By our own rule, the glass's valence edge passes over one filled level for every 20 anions, which in oxides usually puts it 0.2 to 0.7 eV under the highest, and with nitrogen can put it further. Its conduction edge passes over up to as many empty levels that are spread over fewer than ten atoms.", "run_times": ["r²SCAN and HSE06 on the channel's crystal in our DFT code (8 atoms): 44 s on 16 vCPUs (Intel Xeon).", "melt, quench and vibrations of the glass with PET-MAD, 6 runs (102 atoms): 2,100 to 2,197 s each on 4 vCPUs (AMD EPYC).", "r²SCAN relaxation of the glass in our DFT code, 6 runs (102 atoms): 210 to 1,377 s each on 16 vCPUs (AMD EPYC, Intel Xeon).", "levels of the glass in our DFT code, once with HSE06 and twice with dielectric-dependent PBE0, 6 runs (102 atoms): 785 to 1,165 s each on 16 vCPUs (AMD EPYC, Intel Xeon).", "melt and quench of the insulator on the channel with PET-MAD, 10 runs (229 atoms): 571 to 1,456 s each on 16 vCPUs (AMD EPYC, Intel Xeon).", "r²SCAN relaxation of the stack in our DFT code, 10 runs (229 atoms): 419 to 1,132 s each on 16 vCPUs (Intel Xeon)."]}